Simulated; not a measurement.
{"formula": "KTl2OsBr8", "space_group": "P2/m", "property": "band gap", "method": {"name": "HSE06, without phonons or spin–orbit coupling", "program": "dft", "known_error": "In our one test on a magnet of a 4d or 5d metal HSE06's gap was about 2 eV wider than the measured one, and in 44 magnetic insulators of 3d metals it missed by 0.7 eV on average."}, "notes": ["Whether the gap is direct is judged in the zone of the magnetic cell, which is twice as large as the crystal's primitive cell and folds its bands.", "Spin–orbit coupling, which is left out, may narrow or close this gap.", "In our tests on 202 insulators with thallium, it took 0.15 eV off the gap in the median, and up to 1.0.", "HSE06 with spin–orbit coupling isn't set up here for magnets.", "The remaining notes are on the crystal's structure and ground state.", "The magnetic orders were compared without spin–orbit coupling, which is strong on Os, and can change which is lowest.", "r²SCAN+rVV10 can choose the wrong magnetic order, or give one to a crystal that really has none."], "caution": "The crystal's structure or ground state is in some doubt; see the notes after the results.", "values": {"band_gap_eV": 0.32, "gap_type": "indirect, but nearly direct", "least_direct_gap_eV": 0.35, "band_gap_with_spin_orbit_eV": null}, "structure": {"cell": {"a": 6.122, "b": 9.259, "c": 7.519, "beta": 112.85}, "sites": [["K", "1a", 0, 0, 0], ["Tl", "2k", 0, 0.2408, 0.5], ["Os", "1b", 0, 0.5, 0], ["Br", "2m", 0.3213, 0, 0.7258], ["Br", "2n", 0.2356, 0.5, 0.7998], ["Br", "4o", 0.2608, 0.3105, 0.2109]], "relaxed_in": "r²SCAN+rVV10", "starting_structure": "a calculated one from the Alexandria database"}, "ground_state": {"method": "r²SCAN+rVV10", "program": "dft", "energy_above_hull_meV_per_atom": 76, "band_gap_eV": 0.08, "band_gap_with_spin_orbit_eV": 0.0, "magnetic_order": "antiferromagnetic"}, "notes_on_the_results": {"notes": ["The remaining notes are on the crystal's structure and ground state.", "The crystal's strongest bonds, judged by their lengths, formed layers before its relaxation, and now form a three-dimensional network."]}, "run_times": {"this_property": ["HSE06 single point with band energies, 4 runs (24 atoms, 12 k-points, bands at 5 k-points, spin-polarised): 1.7 to 2.5 min each on 32 vCPUs (Intel Xeon), summing to 8.2 min.", "PBEsol+U single point, 6 runs (24 atoms, 4 k-points, spin-polarised): 11 to 30 s each on 4 vCPUs (Intel Xeon), summing to 2.2 min.", "PBEsol+U search for the lowest filling of the orbitals (24 atoms, 4 k-points, spin-polarised, light settings): 2.2 min on 4 vCPUs (Intel Xeon).", "Together these used 4.7 vCPU-hours."]}}